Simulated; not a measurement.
{"formula": "NaIn5Br6", "space_group": "C2/m", "property": "refractive index and optical absorption", "method": {"name": "r²SCAN+rVV10 by independent particles, moved to HSE06's gap, without excitons, local fields, phonons or spin–orbit coupling", "program": "dft", "known_error": "In our tests on 54 crystals with direct gaps over 1.2 eV, it missed the refractive index measured below the gap by 3% on average, while Abbe numbers were about a quarter too high, and absorption near the edge was often only half the measured."}, "notes": ["The onsets share the error of HSE06's gap. In our tests on 31 oxides and halides of Zn, Cd, Ga, In, Ge, Sn or Sb, HSE06's gap was nearly always narrower than the measured one, by 0.55 eV on average.", "The remaining notes are on the crystal's structure and ground state.", "The gap of a halide in r²SCAN+rVV10 is typically 25 to 35% too narrow, by our tests."], "caution": "Some of these results are doubtful; see the notes after them.", "values": {"refractive_index_at_long_wavelengths": 2.54, "electronic_permittivity": 6.43, "refractive_index_at_589_nm": 3.04, "refractive_index_at_589_nm_by_polarisation": {"at 34° from a": 2.77, "at 22° from c": 2.83, "along b": 3.48}, "birefringence_at_long_wavelengths": 0.327, "birefringence_at_589_nm": 0.712, "abbe_number": null, "onset_of_direct_absorption_at_1_per_μm_eV": 1.76, "onset_above_band_gap_eV": 0.25, "onset_of_direct_absorption_at_10_per_μm_eV": 2.29, "direct_absorption_at_589_nm_per_μm": 6.5, "efficiency_of_an_ideal_solar_cell_0.5_μm_thick_by_direct_absorption_percent": 23.2}, "structure": {"cell": {"a": 8.271, "b": 11.753, "c": 7.918, "beta": 101.97}, "sites": [["Na", "2a", 0, 0, 0], ["In", "2d", 0, 0.5, 0.5], ["In", "4g", 0, 0.3561, 0], ["In", "4h", 0, 0.1981, 0.5], ["Br", "4i", 0.1916, 0, 0.6933], ["Br", "8j", 0.205, 0.1659, 0.2048]], "relaxed_in": "r²SCAN+rVV10", "starting_structure": "a calculated one from the Alexandria database"}, "ground_state": {"method": "r²SCAN+rVV10", "program": "dft", "energy_above_hull_meV_per_atom": 50, "magnetic_order": "none"}, "notes_on_the_results": {"notes": ["Every transition is moved up by 0.34 eV, which makes the least direct gap 1.63 eV, as in HSE06. The band gap in HSE06 is 1.52 eV, and without phonons nothing is absorbed between the two.", "The transition across r²SCAN+rVV10's least direct gap, at Γ, is forbidden or nearly so: its Kane energy 2|p|²/m is under 0.01 eV. The first transition at that point whose mean Kane energy is 1 eV or more lies 1.63 eV higher.", "Some polarisation reaches 1 per μm at 1.74 eV, and at 2.16 eV all of them do, a spread of 0.42 eV. The first polarisation lies along b and the last nearly perpendicular to the bc plane, 90° apart.", "Up to 9 eV, the mean ε₂, smoothed by 0.1 eV, has peaks of 6.2 at 3.1 eV and 8.5 at 4.9 eV.", "Light of 589 nm lies above the direct gap, so the index there is the real part of a complex one, which we haven't tested and which can change fast with the wavelength. The mean index rises by 0.1169 from 656 to 486 nm, for an Abbe number of 17.4, which doesn't count, since the crystal absorbs at or near those wavelengths.", "Sunlight (AM1.5G) offers 28.4 mA/cm² above the band gap of 1.52 eV, of which a film 500 nm thick on a mirror, with no reflection at its front, absorbs 20.8 by direct transitions. With only the radiative loss of a perfect absorber with that gap, a film's efficiency would be 23.2%.", "The remaining notes are on the crystal's structure and ground state.", "The crystal's relaxation moved far from the starting structure."]}, "run_times": {"this_property": ["HSE06 single point with band energies (12 atoms, 45 k-points, bands at 6 k-points): 23 s on 16 vCPUs (Intel Xeon).", "r²SCAN+rVV10 single point with independent-particle optics (12 atoms, 45 k-points, 124 bands, k·p interpolation between the k-points): 34 s on 4 vCPUs (AMD EPYC).", "r²SCAN+rVV10 single point with independent-particle optics (12 atoms, 45 k-points, 1 k-point for the optics, 20 empty bands): 14 s on 4 vCPUs (AMD EPYC).", "Together these used 9.3 vCPU-minutes."]}}